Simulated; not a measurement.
{"formula": "AgZnAsO4", "space_group": "I-4", "property": "point defect", "of": {"defect": "N on O's site"}, "method": {"name": "HSE06 supercell at one k-point, with the atoms held where r²SCAN left them after a search in PBEsol, and corrected for its size", "program": "VASP 6.6.1, with our DFT code for the band gap and the permittivities, and pydefect 0.10.1 for the correction"}, "notes": ["Charges from +1 to −1 were calculated, in a supercell of 56 atoms whose images lie 10.1 Å apart. There, at one mean-value k-point, away from Γ, VASP relaxed ten defect structures with PBEsol, and then, with r²SCAN, the best at each charge that the defect held. A relaxation stops, often at its first step in the second functional, once it is predicted to gain under 4 meV more in the first or 8 meV in the second, and that gain is counted. One that runs out of steps may have up to 50 meV left. The size correction (after Kumagai and Oba) uses a static permittivity of 7.1 to 8.9 by axis.", "Each charge's spin was chosen at a k-point that splits degenerate levels, and in PBEsol unless another came close there, so a higher one may be the true one. Only the nearest neighbours are listed, so longer bonds may be left out.", "The remaining notes are on the crystal's structure and ground state.", "r²SCAN puts Cu's and Ag's filled d levels too high, so such a compound's gap is typically 0.8 to 1.5 eV too narrow, and can close."], "caution": "Some of these results are doubtful; see the notes after them.", "values": {"host_band_gap_eV": 2.8, "stable_charges": [0, -1], "further_charges_may_be_stable": true, "transition_levels": [{"charges": "0/-1", "above_valence_band_eV": 1.48, "below_conduction_band_eV": 1.32}]}, "structure": {"cell": {"a": 5.048, "c": 8.002}, "sites": [["Ag", "2a", 0, 0, 0], ["Zn", "2c", 0, 0.5, 0.25], ["As", "2b", 0, 0, 0.5], ["O", "8g", 0.1661, 0.2216, 0.3805]], "relaxed_in": "r²SCAN", "starting_structure": "a calculated one from the Alexandria database"}, "ground_state": {"method": "r²SCAN", "program": "our DFT code", "energy_above_hull_meV_per_atom": 19, "magnetic_order": "none"}, "notes_on_the_results": {"notes": ["VASP then ran HSE06 on four of the defect's structures and on the perfect cell, with the atoms held. Those are the states that were stable in r²SCAN or might become so, and the hybrid hasn't tested any other charge. The valence-band top is the perfect cell's highest level, moved by r²SCAN's step from its k-point to the true top, and the gap of 2.8 eV is HSE06's by our DFT code.", "A charge of +1 isn't counted, since its last carriers may belong to the host, and stay near the defect only in so small a cell. But it may be a real state of the defect.", "As the Fermi level rises through the gap, the defect's charge seems to go from +1 to 0, then −1. (+1/0) isn't settled, and came out 0.00 eV above the valence-band top and 2.80 eV below the conduction-band bottom. (0/−1) lies 1.48 eV above the valence-band top and 1.32 eV below the conduction-band bottom.", "Counting from the valence-band top, the study from r²SCAN's energies, in the same gap, has (0/−1) at 1.72 eV.", "At a charge of −1, it has 1 As at 1.73 Å, 1 Zn at 1.93 Å and 1 Ag at 2.19 Å, where O had 1 As at 1.69 Å and 1 Zn at 1.94 Å, and lies 0.3 Å off the site. At a charge of 0, with one unpaired electron and 79% of the atoms' spin on one N and two Ag, it has 1 As at 1.78 Å, 1 Zn at 1.96 Å and 2 Ag at 2.22 to 2.37 Å, where O had 1 As at 1.69 Å, 1 Zn at 1.94 Å and 1 Ag at 2.39 Å, and lies 0.3 Å off the site, and one Ag atom has moved 0.7 Å towards the defect's site. At a charge of +1, with two unpaired electrons and 66% of the atoms' spin on one N and two Ag, it has 1 As at 1.78 Å, 1 Zn at 1.98 Å and 2 Ag at 2.19 to 2.36 Å, where O had 1 As at 1.69 Å and 1 Zn at 1.94 Å, and lies 0.3 Å off the site, and 2 Ag atoms have moved 0.6 to 0.7 Å off their sites.", "At a charge of +1, HSE06 leaves a force of 2.0 eV/Å, net of any in the perfect cell, on an atom, so that state might gain up to some tenths of an eV by relaxing.", "HSE06 often makes so wide a gap too narrow, by a few tenths of an eV or, in the widest, by over 2 eV, so levels may lie further from one edge or both than is given, and one just inside the true gap may be missed."], "on_the_method": {"known_error": "Only two deep acceptors' levels were checked, which were 0.06 and 0.13 eV deeper than measured."}}, "run_times": {"this_property": ["Our DFT code, r²SCAN single point (7 atoms, 5×5×5 k-mesh): 6 s on 4 vCPUs (Intel Xeon).", "Our DFT code, HSE06 single point with band energies (7 atoms, 6×6×6 k-mesh, bands at 1 k-point): 33 s on 16 vCPUs (Intel Xeon).", "Our DFT code, r²SCAN single point with band energies (7 atoms, 6×6×6 k-mesh, bands at 4 k-points): 8 s on 4 vCPUs (Intel Xeon).", "Our DFT code, r²SCAN DFPT Γ-point phonons, permittivity and Born charges with their ground state (7 atoms, 144 k-points, further k-points of its own for the field's response): 30 s on 16 vCPUs (AMD EPYC).", "pydefect, finite-size charge corrections, 16 runs: 2 to 4 s each on 4 vCPUs (AMD EPYC), summing to 44 s.", "Its runs, timed or not, include those on the perfect crystal, and the semilocal search for the defect's structures."]}}